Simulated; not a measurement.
{"what": "The least recoil energy that knocks OH off a surface, as in sputtering and in the ion step of plasma atomic layer etching", "surface": "amorphous HfO₂ with 6.7 OH per nm²", "kick": "It's given to the group OH, led by its O, along the outward normal. All its atoms get the same velocity, whereas a real collision usually hits one. Of a recoil of the O alone, only 94% would be the motion of the group as a whole, so its threshold could be quite different.", "series": "Other records change the material, its ending, the modifier, its coverage, the kicked atoms or the angle.", "method": "Born–Oppenheimer molecular dynamics in plane-wave PAW DFT, with r²SCAN in VASP, a cutoff of 400 eV and no dipole correction. It has Γ alone, Gaussian smearing of 0.08 eV, whose free energy it follows, and the PAW files H, Hf_pv and O.", "search": "The kicked atoms are given one common velocity, and the rest start still, at 0 K. Velocity Verlet moves them on VASP's forces, with no thermostat and a time step that keeps each move under about 0.1 Å. As bonds stretch, the electrons are solved again from spin-polarised starts, and a lower state is taken. A trial near the threshold then goes back to about where that state became the lower. The energy that it still gains is added to the outward motion of the kicked atoms and their ligands. A trial ends once the leading atom has turned back, or has come clear, with whatever it carries, by 2.5 Å more than the covalent radii's sum and at least 4 Å, or by 0.8 Å less once it's over the whole slab and pulled by under 0.2 eV/Å. One that does neither in 1.6 ps or 700 steps, or that nears the slab's next image, counts as not leaving. One that is clear counts as leaving if it has energy to spare. That is its kinetic energy along the normal, less the binding that remains and the numerical drift of the total energy, of which a hot molecule, or one with atoms that weren't kicked, is charged only its rise's share. The binding comes from the slab and the fragment calculated apart, each neutral and as it stands. Kicks are tried until one that takes it off and one that doesn't lie within 6%. That assumes that a stronger kick never does less, which can fail where the atom runs into others or can take them with it. Where that seemed likely, a weaker kick was tried too.", "limits": "This is one site and one direction, and counts only the first flight. What leaves is taken to be neutral, and the electrons stay in their lowest state that was found. Their total spin is free to change, which a real flight may be too quick for, and would then cost more. There are no vibrations, which would spread the threshold, and no spin–orbit coupling, which would lower it for a heavy open-shell atom. It isn't the ion energy at which sputtering begins, since an ion passes on only part of its energy, and that has to be turned outwards.", "check_against_measurements": "Three thresholds in r²SCAN were checked against electron-beam damage. A threshold's largest part is the energy to free an atom, which was checked by 24 elements' cohesive energies, without zero-point or spin–orbit terms. In r²SCAN those are a mean of 0.36 eV (6%) off, and the differences between elements 0.51 eV (25%), of which 94% have the right sign. The three thresholds meet the marks that were set beforehand, and those differences miss theirs, of 20%. Neither check has a surface of this sort, so it's unchecked.", "slab": "Hf₂₈H₁₄O₆₃, over 119 Å². The slab was cut from a glass that the learned potential PET-MAD-S 1.6 quenched from the melt, and that r²SCAN+rVV10 relaxed to zero stress. Its lower part is held, and carries three split water molecules. That potential placed the water, and annealed the slab, and r²SCAN+rVV10 then chose among several forms. This is one patch of 1.2 nm² of one glass, whose sites differ from each other and from other patches'. Its lattice is r²SCAN+rVV10's, from our DFT code. Its free atoms were relaxed in r²SCAN in VASP, to a largest force of 0.03 eV/Å.", "threshold_in_r²SCAN": {"eV": 6.56, "between_eV": [6.327, 6.675], "found": "where the spare energy vanishes, by interpolation", "the_O_leaves_just_above_it_as": "OH", "ratio_to_the_frozen_removal_energy": 1.11}, "doubts": ["Some of these results are doubtful; see the notes after them."], "the_kicked_atoms": {"about": "In r²SCAN, before the kick. Bonds are judged by distance, up to 1.25 times the covalent radii's sum, but none is counted between a compound's cations, and only one for an H on a non-metal. Bader's charges scatter by about 0.1 e between like atoms.", "kicked_mass_Da": 17.0, "depth_of_the_O_under_the_highest_atom_Å": 0.54, "bonds_to_the_rest_Å": {"O–Hf": [2.02]}, "bonds_within_the_group_Å": {"O–H": [0.96]}, "Bader_charges_e": {"the_kicked_O": -1.3, "the_whole_group": -0.69, "mean_of_the_atoms_that_hold_it": {"Hf": 2.65}}, "the_slab's_gap_on_these_k_points_eV": 4.29}, "frozen_removal_energy": {"about": "The energy to take the kicked atoms far away with every atom frozen, theirs and the slab's, as single points on the r²SCAN structure. The slab and the free atoms are each neutral, and each the lowest that a few starting spins led to. The other methods start from r²SCAN's electronic states, and only rVV10 has long-range dispersion. Nothing relaxes, so it's more than a desorption energy.", "eV": {"r²SCAN": 5.93, "r²SCAN+rVV10": 5.99, "PBEsol": 6.2, "RPBE": 5.51, "HSE06": 5.81}, "the_methods": "agree that it costs energy", "spread_eV": 0.69, "spread_%_of_r²SCAN's": 11.6, "moments_in_r²SCAN_μB": {"free OH": 1, "the slab that is left": 1.0}}, "trials_in_r²SCAN": [{"kick_eV": 6.327, "outcome": "OH comes clear, but would fall back", "after_fs": 67, "steps_calculated": 54, "highest_rise_of_the_group's_centre_Å": 3.42, "kinetic_energy_along_the_normal_eV": 0.87, "binding_that_remains_eV": 0.97, "spare_eV": -0.24, "gained_by_changes_of_spin_state_eV": 0.03, "drift_of_the_total_energy_%_of_the_kick": 2.2}, {"kick_eV": 6.675, "outcome": "OH leaves", "after_fs": 64, "steps_calculated": 52, "highest_rise_of_the_group's_centre_Å": 3.49, "kinetic_energy_along_the_normal_eV": 1.19, "binding_that_remains_eV": 0.94, "spare_eV": 0.12, "gained_by_changes_of_spin_state_eV": 0.03, "drift_of_the_total_energy_%_of_the_kick": 2.0}, {"kick_eV": 7.168, "outcome": "OH leaves", "after_fs": 59, "steps_calculated": 44, "highest_rise_of_the_group's_centre_Å": 3.56, "kinetic_energy_along_the_normal_eV": 1.65, "binding_that_remains_eV": 0.91, "spare_eV": 0.61, "gained_by_changes_of_spin_state_eV": 0.02, "drift_of_the_total_energy_%_of_the_kick": 1.8}, {"kick_eV": 8.601, "outcome": "OH leaves", "after_fs": 46, "steps_calculated": 39, "highest_rise_of_the_group's_centre_Å": 3.43, "kinetic_energy_along_the_normal_eV": 3.12, "binding_that_remains_eV": 1.07, "spare_eV": 1.93, "gained_by_changes_of_spin_state_eV": 0.06, "drift_of_the_total_energy_%_of_the_kick": 1.4}], "the_slowest_flight_that_left": {"about": "In r²SCAN, after the kick of 6.675 eV. The rise, the kinetic energy and the pull are along the normal, for the centre of mass of the kicked atoms with any ligands that hung on them, less any that have broken away. Their moment is that within the PAW spheres, which hold only part of it.", "columns": ["fs", "rise_Å", "kinetic_energy_eV", "the_cell's_potential_energy_eV", "pull_back_eV_per_Å", "moment_μB"], "rows": [[6.35, 0.54, 5.66, 1.02, 2.77, 0.0], [13.46, 1.07, 4.22, 2.37, 2.48, 0.0], [20.19, 1.5, 3.26, 3.23, 1.92, 0.0], [29.11, 2.01, 2.42, 4.05, 1.41, 0.0], [39.61, 2.52, 1.81, 4.69, 1.06, 0.0], [51.61, 3.03, 1.42, 5.07, 0.66, 0.33]], "hardest_pull_eV_per_Å": 2.8, "at_a_rise_of_Å": 0.8, "as_OH_comes_clear": {"angle_from_the_normal_deg": 18, "kinetic_energy_of_its_sideways_motion_eV": 0.13, "kinetic_energy_of_its_rotation_and_vibration_eV": 0.01, "kinetic_energy_of_the_slab_eV": 0.18, "largest_move_of_an_atom_of_the_slab_Å": 0.37}}, "tests_of_the_method": {"The frozen removal energy in r²SCAN on a shifted 2×2 mesh": {"eV": 5.94, "difference_eV": 0.01, "difference_%": 0.2}}, "structure": {"about": "In Å, with atoms counted from 0.", "cell": [[11.045, 0.0, 0.0], [-0.301, 10.819, 0.0], [0.0, 0.0, 27.0]], "symbols": ["O", "O", "O", "Hf", "Hf", "O", "O", "O", "Hf", "O", "Hf", "Hf", "O", "O", "O", "O", "O", "Hf", "O", "Hf", "Hf", "O", "O", "Hf", "O", "O", "O", "O", "O", "Hf", "O", "O", "Hf", "O", "Hf", "Hf", "O", "Hf", "O", "O", "O", "O", "O", "O", "O", "O", "Hf", "Hf", "Hf", "O", "O", "Hf", "O", "O", "Hf", "O", "O", "O", "O", "Hf", "O", "Hf", "O", "Hf", "O", "O", "O", "O", "Hf", "O", "Hf", "O", "Hf", "Hf", "O", "O", "O", "O", "Hf", "O", "O", "O", "O", "Hf", "O", "H", "H", "O", "H", "H", "O", "H", "H", "O", "H", "H", "O", "H", "H", "O", "H", "H", "O", "H", "H"], "positions": [[4.261, 1.958, 4.916], [9.528, 8.735, 4.066], [10.165, 4.413, 4.75], [1.026, 4.792, 4.981], [-0.088, 9.996, 4.558], [4.146, 7.474, 2.655], [6.901, 8.256, 4.61], [1.971, 3.436, 3.627], [3.057, 7.979, 4.209], [5.046, 4.194, 6.951], [2.333, 1.742, 4.914], [5.618, 2.347, 6.356], [9.872, 0.572, 5.287], [7.57, 2.533, 5.751], [1.544, 9.102, 3.87], [0.983, 5.385, 6.872], [2.018, 6.307, 4.3], [8.725, 8.243, 5.782], [9.403, 6.454, 6.39], [8.717, 4.309, 6.109], [5.617, 9.168, 6.042], [10.53, 9.066, 6.431], [4.179, 6.117, 8.322], [4.028, 4.005, 8.752], [4.279, 2.08, 8.061], [5.564, 0.263, 6.567], [1.72, 0.124, 5.932], [3.958, 7.954, 6.117], [6.887, 7.56, 6.973], [8.797, 1.012, 6.78], [7.66, 9.826, 6.836], [9.74, 2.813, 7.216], [-0.152, 6.857, 7.828], [7.726, 4.499, 7.956], [0.732, 10.249, 7.7], [0.517, 3.438, 7.92], [1.548, 3.061, 6.13], [6.206, 5.764, 7.69], [1.466, 8.172, 7.661], [9.408, 8.091, 8.781], [9.954, 0.171, 8.254], [10.307, 5.039, 8.591], [6.846, 1.814, 8.203], [5.77, 4.236, 9.596], [5.192, 9.052, 8.168], [2.795, 10.173, 8.544], [5.153, 0.299, 8.627], [3.387, 7.977, 8.179], [7.381, 8.693, 8.742], [0.966, 1.477, 8.329], [3.898, 2.865, 11.307], [7.477, 3.124, 9.606], [-0.066, 3.154, 10.221], [0.39, 6.869, 9.908], [4.187, 4.673, 12.787], [6.747, 6.88, 9.457], [0.449, 9.91, 9.72], [4.417, 0.178, 10.513], [6.678, 10.451, 9.485], [10.787, 1.066, 9.98], [8.286, 4.692, 10.79], [10.226, 5.152, 10.57], [8.856, 1.723, 10.241], [2.246, 10.091, 10.745], [2.098, 3.849, 9.15], [6.565, 1.866, 11.082], [7.947, 8.76, 10.816], [3.008, 8.112, 10.232], [10.157, 8.594, 10.735], [5.874, 5.315, 11.825], [7.424, 6.687, 11.365], [5.036, 2.801, 13.597], [7.913, 0.132, 11.122], [4.931, 1.331, 12.071], [1.57, 1.229, 11.053], [9.622, 10.518, 11.365], [6.248, 10.711, 12.688], [0.747, 5.051, 11.799], [1.865, 3.332, 11.153], [9.459, 6.837, 11.59], [3.193, 5.2, 11.007], [3.119, 10.683, 12.685], [0.988, 8.615, 11.84], [1.926, 6.802, 11.365], [6.962, 5.309, 5.578], [6.879, 6.044, 4.958], [6.892, 8.544, 3.691], [1.034, 0.885, 3.479], [0.503, 1.544, 3.021], [2.618, 3.776, 3.006], [4.565, 9.685, 4.312], [4.377, 10.627, 4.22], [3.936, 6.808, 2.0], [2.951, 6.45, 13.151], [3.157, 6.906, 13.975], [2.525, 10.725, 13.445], [2.353, 3.603, 13.231], [1.68, 4.172, 13.633], [5.418, 2.799, 14.479], [6.665, 7.632, 12.945], [6.067, 7.137, 13.53], [5.792, 4.867, 10.906], [4.914, 5.529, 14.464], [5.641, 5.211, 15.007], [6.16, 9.786, 12.997]], "held_atoms": [0, 1, 2, 3, 4, 5, 6, 7, 8, 9, 10, 11, 12, 13, 14, 15, 16, 17, 18, 19, 20, 21, 24, 25, 26, 27, 28, 29, 30, 31, 32, 33, 34, 35, 36, 37, 38, 42, 44, 47, 84, 85, 86, 87, 88, 89, 90, 91, 92], "kicked_atoms": [102, 103], "direction_of_the_kick": [0, 0, 1], "moves_of_over_0.2_Å_by_the_end_of_the_trial_at_6.675_eV": {"O 93": [0.26, -0.03, 0.22], "H 94": [0.06, -0.07, 0.26], "H 98": [-0.21, 0.14, 0.15], "H 100": [0.29, 0.12, 0.19], "O 102": [-0.49, -0.33, 3.52], "H 103": [-0.26, -0.15, 3.03]}}, "notes_on_the_results": {"doubts": ["At 6.327 eV much binding remained where the trajectory stopped, 0.97 eV (15% of the kick). That usually means that the fragment still shares charge with the slab, which r²SCAN exaggerates. Any further loss to the slab is neglected."]}, "run_times": ["r²SCAN relaxation in VASP (105 atoms): 706 s on 32 vCPUs (Intel Xeon).", "single point in VASP (r²SCAN), 8 runs (103 to 105 atoms): 151 to 1,009 s each on 32 vCPUs (AMD EPYC, Intel Xeon).", "single points of a free atom or molecule in VASP, in several spin states (r²SCAN), 5 runs (2 atoms): 48 to 58 s each on 16 vCPUs (AMD EPYC).", "a leg of a r²SCAN trajectory in VASP, 6 runs (105 atoms): 942 to 4,595 s each on 32 vCPUs (AMD EPYC, Intel Xeon).", "single points in VASP (r²SCAN, r²SCAN+rVV10, PBEsol, RPBE), 2 runs (103 to 105 atoms): 197 to 293 s each on 32 vCPUs (AMD EPYC).", "single points of a free atom or molecule in VASP, in several spin states (r²SCAN, r²SCAN+rVV10, PBEsol, RPBE) (2 atoms): 67 s on 16 vCPUs (AMD EPYC).", "r²SCAN single point in VASP, with Bader's charges by critic2 (105 atoms): 172 s on 32 vCPUs (AMD EPYC).", "single points in VASP (r²SCAN, HSE06), 2 runs (103 to 105 atoms): 701 to 1,357 s each on 32 vCPUs (AMD EPYC).", "single points of a free atom or molecule in VASP, in several spin states (r²SCAN, HSE06) (2 atoms): 75 s on 16 vCPUs (AMD EPYC)."]}